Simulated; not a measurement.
{"formula": "FeOCl", "space_group": "Pmmn", "property": "how the gap and the moments change with volume and pressure", "method": {"name": "a calculation under pressure, starting from the crystal as relaxed in rev-vdW-DF2", "program": "VASP 6.6.1", "run_in": "rev-vdW-DF2", "as_run": ["VASP calculated the response to pressure, in rev-vdW-DF2."], "in_general": "The crystal is held at 2% less and more volume, or 1% if its gap is narrow, with its shape and atoms relaxed, in the ground state's own method and magnetic order. The gap is that method's own, and not a hybrid's. No slope counts where the two sides differ widely, as when another band edge or spin state takes over. Our DFT code or VASP gives each cell's forces, stress, moments and levels. Our DFT code relaxes the atoms, and our own scripts do so for VASP, whose stress they correct for its cutoff. They also choose the cells and take differences."}, "values": {"gap's_slope_with_the_logarithm_of_the_volume_in_eV": 0.91, "gap's_slope_with_pressure_in_meV_per_GPa": -33.1, "least_direct_gap's_slope_with_the_logarithm_of_the_volume_in_eV": 0.6, "growth_of_the_moments_for_1%_more_volume_in_%": 0.14, "bulk_modulus_under_hydrostatic_pressure_in_GPa": 28}, "structure": {"origin_choice": 2, "cell": {"a": 3.359, "b": 3.658, "c": 7.86}, "sites": [["Fe", "2a", 0.25, 0.25, 0.1208], ["O", "2b", 0.25, 0.75, 0.0518], ["Cl", "2b", 0.25, 0.75, 0.6695]], "relaxed_in": "rev-vdW-DF2", "starting_structure": "a measured one from the Crystallography Open Database"}, "notes_on_the_results": {"notes": ["VASP calculated the response to pressure, in rev-vdW-DF2.", "Under pressure: with 1% less and more volume (steps of 0.01 in ln V), and the shape and atoms relaxed, in the same magnetic order, the pressure changes by +0.30 and −0.26 GPa, which is a bulk modulus of 27.6 GPa. Each 1% of volume changes a by 0.07%, b by 0.09% and c by 0.84%.", "The rev-vdW-DF2 gap changes by −10 meV when squeezed and by +9 meV when stretched, so dE/d ln V is 0.91 eV and dE/dP is −33.1 meV per GPa.", "The least direct gap changes by −6 meV when squeezed and by +6 meV when stretched, so its dE/d ln V is 0.60 eV and its dE/dP is −21.7 meV per GPa.", "The integral of the spin density's size, which is 1.29 μB per atom, changes by −0.15% when squeezed and by +0.14% when stretched, so d ln m/d ln V is 0.14."]}, "run_times": {"this_calculation": ["The learned potential PET-OMat, finite-difference Hessian to precondition DFT's relaxation, 7 runs (12 atoms): 6 to 12 s each on 4 vCPUs (AMD EPYC), summing to 71 s.", "VASP, rev-vdW-DF2 relaxation in a fixed cell, 7 runs (12 atoms, 224 k-points, spin-polarised): from 9.1 min (2 steps) to 21 min (3 steps) on 16 vCPUs, summing to 94 min.", "VASP, rev-vdW-DF2 single point with band energies, 3 runs (12 atoms, 224 k-points, bands at 231 k-points, spin-polarised): 16 to 19 min each on 16 vCPUs (AMD EPYC), summing to 54 min.", "Together these used 40 vCPU-hours."]}}